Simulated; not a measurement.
{"formula": "CaFe2(P2O7)2", "space_group": "P-1", "property": "orbital make-up of the electronic states", "method": {"name": "r²SCAN+U (U = 2.5 eV on Fe), with Löwdin's projections of the states", "program": "our DFT code", "known_error": "In our tests on eleven compounds of Cr to Ni, VASP's U, which acts on other orbitals than our DFT code's, gave the d states 1 to 9 points more of the valence edge, in one made the lowest empty state another band's, and moved the d states' centre up by up to 0.4 eV and the anion's p down by up to 0.6 in the five where those were compared, while another choice of orbitals often changes a share by 10 to 60% of itself."}, "notes": ["Our DFT code projects the states on free atoms' orbitals, made orthogonal by Löwdin's method, and our own script averages over energy, so counts and shares are approximate.", "A shell's centre is the mean energy of the middle 80% of its filled states, over all its element's atoms, and its marks are the means around their 10% and 90% points. Its count includes its share of the bonds, so a formally empty shell has one too.", "What a shell has below the lowest energy that is counted, as in the 2s bands of N, O and F, is left out, so its count can be short.", "Energies are from the valence-band top, and states are counted down to −12 eV. A shell may have gaps between its marks, so its centre is a mean and needn't be a level. Weight in a distant band can pull a mark far out, and the centre too.", "The U lowers the filled states of the shell that it acts on and raises the empty ones, so these figures depend on its size.", "The shares of the highest filled and the lowest empty state are means over any states that are degenerate with them. Those within 0.3 eV can differ, since a flatter band nearby can outweigh that state.", "The rest of the states lies in shells that aren't named, such as most elements' outer s, or in no orbital, as between the atoms. Most metals' empty p shells aren't projected on, so their neighbours' counts and shares take in part of that weight.", "The empty d shell of Ca is projected on for the shares, and not for the counts.", "The d shell of Ca is wide enough to take in part of the neighbours' states, so its weight in the filled states can be too high.", "The remaining notes are on the crystal's structure and ground state.", "In our tests on oxides, the gap in r²SCAN with a U missed measured ones by 0.5 eV on average, and was about as often too wide as too narrow.", "r²SCAN+U can choose the wrong magnetic order, or give one to a crystal that really has none."], "structure": {"cell": {"a": 4.794, "b": 7.06, "c": 7.817, "alpha": 89.41, "beta": 88.05, "gamma": 72.41}, "sites": [["Ca", "1a", 0, 0, 0], ["Fe", "1b", 0, 0, 0.5], ["Fe", "1e", 0.5, 0.5, 0], ["P", "2i", 0.0408, 0.3802, 0.2452], ["P", "2i", 0.3852, 0.2189, 0.7112], ["O", "2i", 0.0912, 0.2039, 0.3612], ["O", "2i", 0.1014, 0.6604, 0.9191], ["O", "2i", 0.1842, 0.0863, 0.7224], ["O", "2i", 0.1885, 0.438, 0.6615], ["O", "2i", 0.3188, 0.4331, 0.2076], ["O", "2i", 0.385, 0.8276, 0.4295], ["O", "2i", 0.5071, 0.2289, 0.8902]], "relaxed_in": "r²SCAN+U (U = 2.5 eV on Fe)", "starting_structure": "a guess, made by putting other elements into another crystal's structure, and relaxing or resizing it with learned potentials"}, "values": {"filled_shells": {"Fe 3d": {"electrons_per_atom": 5.6, "centre_eV": -5.65, "lower_mark_eV": -7.6, "upper_mark_eV": -1.8}, "P 3p": {"electrons_per_atom": 1.1, "centre_eV": -5.35, "lower_mark_eV": -9.0, "upper_mark_eV": -2.3}, "O 2p": {"electrons_per_atom": 5.1, "centre_eV": -2.93, "lower_mark_eV": -6.8, "upper_mark_eV": -0.5}}, "shares_within_0.3_eV_of_the_valence_band_top_percent": {"O 2p": 90, "Fe 3d": 7, "the rest": 2}, "shares_within_0.3_eV_of_the_conduction_band_bottom_percent": {"Fe 3d": 91, "O 2p": 7, "P 3p": 1, "the rest": 1}, "shares_of_the_highest_filled_state_percent": {"O 2p": 90, "Fe 3d": 7, "the rest": 2}, "shares_of_the_lowest_empty_state_percent": {"Fe 3d": 94, "O 2p": 3, "the rest": 1}}, "ground_state": {"method": "r²SCAN+U", "program": "our DFT code", "energy_above_hull_meV_per_atom": 0, "magnetic_order": "ferrimagnetic"}, "notes_on_the_results": {"notes": ["The remaining notes are on the crystal's structure and ground state.", "Its opposed Fe moments are equal, as in an antiferromagnet, and it counts as ferrimagnetic only because no symmetry relates their sites."]}, "run_times": {"this_property": ["Our DFT code, r²SCAN+U single point with density of states, 2 runs (21 atoms, 96 k-points, 756-point k-mesh for the density of states, spin-polarised): 99 s to 1.9 min each on 16 vCPUs (AMD EPYC).", "Of these, the runs added for the analysis of the shells (methods run: r²SCAN+U) used 26 vCPU-minutes.", "Of these, the runs added for the analysis of the band edges (methods run: r²SCAN+U) used 31 vCPU-minutes.", "A calculation may also rest on runs that weren't added for it."]}}